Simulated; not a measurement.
{"formula": "Cs3NaIrO6", "space_group": "R-3c", "property": "band gap", "method": {"name": "HSE06, without phonons or spin–orbit coupling", "program": "The DFT code (and the DFT code for the ground state's spin–orbit coupling)", "known_error": "In our one test on a magnet of a 4d or 5d metal HSE06's gap was about 2 eV wider than the measured one, and in 44 magnetic insulators of 3d metals it missed by 0.7 eV on average."}, "notes": ["HSE06's band edges were sought on its k-mesh, at points where the ground state's bands lie at or near their edges, and where its own levels pointed to a narrower gap. So a place that symmetry doesn't fix is usually taken from those bands, and is only rough.", "Spin–orbit coupling, which is left out, may change this gap.", "An atomic sphere holds only a third to three quarters of a 4d or 5d ion's spin.", "Coordinates of k are in the reciprocal axes of the conventional cell.", "The remaining notes are on the crystal's structure and ground state.", "The magnetic orders were compared without spin–orbit coupling, which is strong on Ir, and can change which is lowest.", "r²SCAN can choose the wrong magnetic order, or give one to a crystal that really has none."], "caution": "Some of these results are doubtful; see the notes after them.", "values": {"band_gap_eV": 1.3, "gap_type": "indirect", "valence_top_at": "zone-boundary point k = (0, 1, 0.5)", "conduction_bottom_at": "zone-boundary point k = (0.5, 0.5, 0)", "least_direct_gap_eV": 1.36, "least_direct_gap_at": "near k = (0, 0.33, 0.67)", "band_gap_with_spin_orbit_eV": null, "sizes_of_the_largest_moments_within_atomic_spheres_μB": {"Ir": 0.39}}, "structure": {"cell": {"a": 11.167, "c": 11.965}, "sites": [["Cs", "18e", 0.355, 0, 0.25], ["Na", "6a", 0, 0, 0.25], ["Ir", "6b", 0, 0, 0], ["O", "36f", 0.013, 0.1423, 0.4081]], "relaxed_in": "r²SCAN", "starting_structure": "a guess, made by putting other elements into another crystal's structure, and relaxing or resizing it with learned potentials"}, "ground_state": {"method": "r²SCAN", "program": "The DFT code, and the DFT code for spin–orbit coupling, in r²SCAN's locally collinear form", "energy_above_hull_meV_per_atom": 33, "band_gap_eV": 0.18, "band_gap_with_spin_orbit_eV": 0.16, "magnetic_order": "antiferromagnetic"}, "notes_on_the_results": {"notes": ["HSE06 can hold up moments and open a false gap in a compound of a 4d or 5d metal that is really a metal, as many ruthenates and molybdates are.", "HSE06 with spin–orbit coupling isn't set up here for magnets. The change that the coupling makes in r²SCAN would leave a gap of 1.27 eV, but what it does to this partly filled shell there needn't hold in HSE06.", "The remaining notes are on the crystal's structure and ground state.", "Spin–orbit coupling takes the ground state's largest spin moment from 0.34 to 0.22 μB.", "The two runs' gaps are 0.16 eV with the coupling and 0.19 eV without it. The gap with the coupling is given as it stands, so its difference from the ground state's own gap includes the change of PAW data.", "With spin–orbit coupling, Ir's spin density can point many ways within each atom, and r²SCAN has no unique form for that. The run with it takes the locally collinear form, which follows the spin's direction at each point. The gap and Ir's spin can depend strongly on that choice, and on the code. The projected form, which is the DFT code's default and takes only the spin along one axis, tends to give narrower gaps, and the multicollinear form wider ones. None is known to be the most accurate."]}, "run_times": {"this_property": ["HSE06 single point with band energies, 2 runs (22 atoms, 3×3×3 k-mesh, spin-polarised): 2.0 min (bands at 4 k-points) and 2.7 min (bands at 11 k-points) on 16 vCPUs (Intel Xeon)."]}}